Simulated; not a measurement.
{"formula": "CaNiO3", "space_group": "P6_3mc", "property": "effective masses", "method": {"name": "r²SCAN+U without spin–orbit coupling or phonons, as the bare bands' conductivity masses, averaged over each edge's carriers at 300 K", "program": "The DFT code and BoltzTraP2 26.3.1", "known_error": "We have no test on the edges of a gap that may lie between d levels, whose masses depend strongly on the functional and the U."}, "notes": ["A carrier's mass is the harmonic mean over directions.", "The distance to the next band is the least at one k-point, among the states within 0.1 eV of the edge.", "Coordinates of k are in the reciprocal axes of the conventional cell.", "The remaining notes are on the crystal's structure and ground state.", "In a compound of low-spin Fe, Co or Ni without moments, the gap in r²SCAN+U can be too wide as well as too narrow."], "caution": "Some of these results are doubtful; see the notes after them.", "values": {"electron_mass_mₑ": 3.0, "electron_masses_by_direction_mₑ": {"in the ab plane": 3.6, "along c": 2.3}, "electron_density_of_states_mass_mₑ": 9.0, "effective_density_of_conduction_states_at_300_K_per_cm3": 6.8e+20, "conduction_bottom_at": "near k = (0.5, 0, 0.41)", "distance_to_the_next_conduction_band_eV": 0.0, "hole_mass_mₑ": 1.7, "hole_masses_by_direction_mₑ": {"in the ab plane": 1.3, "along c": 3.1}, "hole_density_of_states_mass_mₑ": 1.7, "effective_density_of_valence_states_at_300_K_per_cm3": 5.8e+19, "valence_top_at": "Γ", "distance_to_the_next_valence_band_eV": 0.38}, "structure": {"cell": {"a": 5.205, "c": 4.783}, "sites": [["Ca", "2b", "1/3", "2/3", 0], ["Ni", "2a", 0, 0, 0.1341], ["O", "6c", 0.1569, 0.8431, 0.3802]], "relaxed_in": "r²SCAN+U (U = 2.4 eV on Ni)", "starting_structure": "a calculated one from the Materials Project"}, "ground_state": {"method": "r²SCAN+U", "program": "dft", "energy_above_hull_meV_per_atom": 66, "magnetic_order": "none"}, "notes_on_the_results": {"notes": ["The gap of these bands, 1.67 eV, is well under HSE06's with spin–orbit coupling, 2.95, but HSE06 can overstate the gaps of such compounds, so either may be the nearer.", "The remaining notes are on the crystal's structure and ground state.", "The crystal's relaxation moved far from the starting structure.", "Another structure of this formula, one from our own calculations in space group P6_322, lies 55 meV per atom below the crystal."]}, "run_times": {"this_property": ["r²SCAN+U single point with band energies, 2 runs (10 atoms, 392 k-points): 17 s (bands at 93 k-points) and 22 s (bands at 50 k-points) on 4 vCPUs (AMD EPYC).", "r²SCAN+U single point with band energies, 3 runs (10 atoms, 392 k-points): from 12 s (bands at 182 k-points) to 14 s (bands at 320 k-points) on 16 vCPUs (AMD EPYC), summing to 40 s.", "BoltzTraP2, band interpolation and Boltzmann transport (10 atoms, 7 bands, 285 irreducible k-points): 9 s on 4 vCPUs (AMD EPYC).", "Together these used 14 vCPU-minutes."]}}